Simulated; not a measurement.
{"material": "amorphous C₄₅H₄₅B₁₀ at 2.194 g/cm³", "nominal_atomic_percent": {"B": 10.0, "C": 45.0, "H": 45.0}, "how_its_cells_were_made": "Learned potentials (NEPs) cooled 6 melts of about 147 atoms (starting temperature 4000 K) at 8.8 to 560 K/ps, at the stated density. Of several coolings of each, the amorphous one of lowest energy was annealed by the learned potential PET-MAD. The amorphous ones were 6 from NEP89. VASP, in r²SCAN+rVV10 without spin, then relaxed each glass's atoms at 0 K. Springs hindered gas molecules from forming while it was hot. The density is an input. So fast a quench leaves far more dangling bonds than a real film has, and the composition may really crystallise or unmix.", "cell": "Number 6 of 6. One cell's values scatter about the glass's.", "atoms_in_the_cell": {"B": 14, "C": 66, "H": 66}, "structure": {"method": "A learned potential's quench, last relaxed in r²SCAN+rVV10 by our DFT code.", "cubic_cell_side_angstrom": 9.145, "positions_angstrom": {"B": [[6.08, 7.14, 2.27], [3.43, 6.0, 6.61], [4.73, 4.06, 4.81], [8.32, 3.68, 5.27], [4.13, 8.45, 7.6], [0.8, 2.27, 5.61], [8.01, 1.6, 2.42], [8.0, 2.67, 0.49], [4.46, 2.6, 6.17], [3.04, 1.95, 9.0], [3.79, 1.74, 4.18], [3.55, 8.11, 1.07], [5.75, 6.09, 7.28], [6.17, 7.81, 8.69]], "C": [[7.39, 0.52, 1.48], [4.15, 5.71, 9.09], [1.19, 3.45, 8.4], [0.43, 7.46, 3.9], [0.16, 0.63, 6.38], [0.83, 8.91, 4.18], [5.82, 7.23, 4.91], [5.46, 7.78, 7.31], [8.68, 1.47, 5.22], [3.31, 3.43, 6.95], [8.36, 4.57, 4.03], [3.85, 1.16, 5.7], [0.95, 8.68, 5.67], [6.99, 2.15, 6.93], [0.48, 8.61, 1.03], [0.4, 3.66, 6.2], [8.18, 5.64, 6.94], [7.65, 8.05, 8.8], [3.17, 8.92, 2.35], [0.23, 7.33, 5.43], [5.07, 2.59, 4.63], [3.99, 4.7, 3.62], [3.29, 4.44, 0.08], [2.53, 4.79, 6.94], [5.41, 7.64, 0.95], [5.7, 2.86, 7.08], [7.9, 2.8, 7.94], [1.35, 5.9, 9.01], [3.06, 0.66, 8.15], [8.38, 4.89, 8.22], [0.37, 6.1, 6.33], [9.07, 2.43, 1.63], [3.56, 3.67, 2.61], [7.45, 2.35, 5.51], [7.4, 3.89, 8.79], [3.19, 8.53, 8.82], [4.26, 0.62, 2.87], [2.74, 4.21, 1.48], [1.29, 4.85, 6.02], [7.0, 1.59, 0.52], [3.16, 0.34, 6.75], [6.17, 8.22, 6.04], [5.55, 5.41, 8.67], [5.37, 7.73, 3.59], [9.11, 5.55, 0.2], [2.97, 7.2, 5.69], [6.83, 2.4, 3.07], [7.07, 5.31, 3.77], [9.13, 3.62, 7.64], [5.98, 4.07, 9.12], [2.22, 8.34, 6.35], [3.79, 3.22, 8.45], [8.16, 8.5, 0.89], [2.75, 2.67, 3.41], [8.74, 0.61, 4.04], [1.23, 6.5, 3.07], [5.31, 9.13, 3.44], [6.93, 6.28, 4.91], [2.04, 4.69, 8.4], [6.99, 5.8, 6.32], [1.55, 2.23, 8.72], [5.66, 1.62, 9.14], [6.43, 2.39, 4.47], [4.16, 6.7, 1.05], [6.91, 5.93, 2.46], [5.26, 2.93, 8.49]], "H": [[3.25, 1.71, 1.01], [5.41, 4.72, 5.47], [2.09, 6.93, 2.59], [2.36, 0.42, 2.08], [3.17, 5.37, 3.89], [8.36, 7.69, 8.05], [0.89, 1.26, 6.95], [4.98, 6.66, 5.25], [7.77, 7.63, 1.67], [6.99, 3.43, 2.79], [6.26, 4.58, 3.83], [1.58, 5.64, 3.6], [0.34, 3.31, 2.1], [7.77, 6.86, 4.67], [2.31, 5.12, 1.83], [5.94, 2.18, 2.49], [1.84, 1.88, 5.28], [6.9, 1.08, 7.13], [8.61, 7.48, 3.4], [8.7, 4.04, 3.15], [6.23, 6.0, 0.14], [7.86, 9.13, 3.9], [2.5, 7.76, 8.52], [2.49, 2.75, 6.8], [0.79, 1.85, 1.34], [1.89, 6.2, 0.75], [5.47, 0.81, 8.42], [0.74, 9.07, 1.96], [4.46, 3.21, 2.21], [4.42, 1.54, 2.32], [4.37, 7.33, 3.4], [9.08, 1.24, 3.17], [2.34, 6.72, 4.96], [4.14, 6.17, 1.99], [3.73, 7.7, 5.13], [7.29, 5.33, 1.65], [0.58, 6.1, 2.3], [3.67, 6.26, 8.22], [8.52, 6.38, 0.56], [2.87, 8.27, 3.16], [9.1, 5.31, 4.22], [5.95, 3.88, 6.81], [1.68, 0.24, 3.73], [1.78, 8.0, 7.28], [8.38, 7.68, 5.64], [2.11, 3.25, 4.07], [0.0, 4.82, 1.0], [8.61, 0.33, 7.16], [0.95, 7.64, 1.01], [6.13, 0.54, 3.86], [1.64, 4.86, 5.0], [4.75, 5.35, 3.2], [2.07, 2.1, 2.78], [5.09, 8.69, 1.12], [1.92, 3.54, 1.34], [4.62, 5.65, 6.59], [0.83, 6.55, 7.17], [6.48, 0.14, 1.91], [5.82, 4.06, 1.07], [0.91, 0.04, 0.23], [7.23, 8.2, 6.26], [0.76, 1.5, 8.63], [4.71, 0.55, 5.53], [5.0, 1.38, 0.82], [1.39, 6.79, 8.41], [6.0, 0.11, 5.79]]}}, "density": {"method": "It's an input.", "g_per_cm3": 2.19}, "pressure": {"method": "The static pressure at that density, in r²SCAN+rVV10 by our DFT code.", "known_error": "It was within 1.5 GPa of VASP's in 19 films. It depends on the quench, and isn't a prediction of a deposited film's stress.", "caution": "Some of these results are doubtful; see the notes after them.", "gpa": 24.1, "notes_on_the_results": {"caution": ["At this density the quenched network is strongly compressed, so the values below aren't those of a film that is free of stress."]}}, "thermal_conductivity": {"method": "Calculated by the harmonic theory of Allen and Feldman, in r²SCAN+rVV10 without spin, by our plane-wave PAW DFT code. That relaxed the cell's atoms again at its volume, to 0.003 eV/Å, and found its force constants by perturbation theory, at 500 eV and the k-point (¼, ¼, ¼). They were interpolated to 4×4×4 wavevectors, with the long-ranged forces of the Born charges. A mode's diffusivity sums its couplings to the others by the heat flux, and we gave that sum's delta function a Gaussian's standard deviation of 2.5 meV, which is four spacings of the lower half of the modes. The modes have Bose–Einstein statistics, and the structure is frozen at every temperature. Anharmonicity, the long free paths of sound waves, any electrons' heat and a film's interfaces are left out.", "known_error": "It failed its check, and can read far too low. For 17 films of silicon nitride, silicon and carbon at room temperature, it gave a median 0.7 of the measured value, and 0.4 to 1.0 for eight in ten. It told them apart no better than one constant does. Hydrogenated silicon came out at a third of the measured value, and a bulk diamond-like carbon at under a tenth. Three carbon films read 0.8 to 1.5 at room temperature, and 0.4 to 0.9 at 100 K.", "cautions": ["Some of these results are doubtful; see the notes after them."], "at_300_k_w_per_m_k": 1.32, "along_x_y_and_z_at_300_k_w_per_m_k": [1.3, 1.23, 1.41], "by_temperature_w_per_m_k": {"100 K": 0.401, "150 K": 0.687, "200 K": 0.934, "250 K": 1.14, "300 K": 1.32, "400 K": 1.58, "500 K": 1.77, "600 K": 1.89}, "notes_on_the_results": {"cautions": ["In this cell, halving or doubling the Gaussian changes the value at 100 K by 22%."]}}, "dielectric_response": {"method": "Perturbation theory in r²SCAN+rVV10 by our DFT code, on a shifted 2×2×2 mesh, with the ions' part from the harmonic modes at Γ. One soft mode can dominate that part in a cell.", "known_error": "These weren't checked against measurements, and defect levels in a quenched cell's gap can inflate them. In 16 cells the electronic constant was a median 7% above that of a method in VASP, and the static one 11%. In this cell, the program warned that the k-points may be too few for this response.", "electronic_dielectric_constant": 6.75, "static_dielectric_constant": 8.77, "mean_born_charges_e": {"B": 1.05, "C": -0.24, "H": 0.01}}, "run_times": ["r²SCAN+rVV10 relaxation, perturbation theory with a field and Allen–Feldman sums in our DFT code (146 atoms): 552 s on 16 vCPUs (AMD EPYC)."]}